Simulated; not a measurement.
{"formula": "CuScSnSe3", "space_group": "P2_1/m", "property": "Mössbauer parameters", "of": {"nucleus": "119Sn"}, "method": {"name": "r²SCAN", "program": "dft", "known_error": "In our tests its isomer shifts missed 27 measured ones by 0.12 mm/s on average, and its splittings were typically a quarter off, and too large for tin(II)."}, "notes": ["The parameters are for atoms at rest. Velocities are for the γ ray of 23.87 keV. The splitting has the sign of eQVzz, for the excited level's tabulated quadrupole moment Q of −132 mb (Stone, IAEA, INDC(NDS)-0833, 2021).", "The isomer shift is against CaSnO₃ or SnO₂, from the density at the nucleus by a straight line that is fitted to the measured shifts of 27 sites. How well it ranks similar crystals hasn't been tested.", "Spin–orbit coupling is left out, which can move the gradients at and beside Sn. In our tests it moved some heavy elements' by next to nothing, and Bi's in Bi₂Se₃ by over half.", "Where the asymmetry is near 1, the signs and Vzz's axis say little.", "The remaining notes are on the crystal's structure and ground state.", "r²SCAN puts Cu's and Ag's filled d levels too high, so such a compound's gap is typically 0.6 to 1.1 eV too narrow, and can close."], "structure": {"cell": {"a": 8.185, "b": 3.919, "c": 8.803, "beta": 104.96}, "sites": [["Cu", "2e", 0.0794, 0.25, 0.0819], ["Sc", "2e", 0.6763, 0.25, 0.6658], ["Sn", "2e", 0.1963, 0.25, 0.7407], ["Se", "2e", 0.1046, 0.25, 0.3661], ["Se", "2e", 0.5601, 0.25, 0.3437], ["Se", "2e", 0.7626, 0.25, 0.9809]], "relaxed_in": "r²SCAN", "starting_structure": "a calculated one from the Alexandria database"}, "values": {"sites": {"Sn": {"isomer_shift_mm_per_s": 3.95, "quadrupole_splitting_mm_per_s": 0.29, "Vzz_1e21_V_per_m2": -3.14, "asymmetry": 0.88, "Vzz_axis": "along b"}}}, "ground_state": {"method": "r²SCAN", "program": "dft", "energy_above_hull_meV_per_atom": 51, "magnetic_order": "none"}, "notes_on_the_results": {"notes": ["By Löwdin's projections, Sn's valence shell holds 1.93 s and 1.58 p electrons, of which the p orbital along the axis of Vzz holds 0.54 electrons, and the two across it 0.52 each on average. These counts move charge from anions to cations, so they compare only between sites with like neighbours, and to about 0.03 electron. In our tests an imbalance of under 0.2 electron followed the gradient poorly. In a few test crystals an s electron was worth about +3.6 mm/s of shift, and a p electron −0.4."]}, "run_times": {"this_property": ["r²SCAN single point with electric field gradients (12 atoms, 150 k-points): 41 s on 4 vCPUs (Intel Xeon).", "r²SCAN single point (12 atoms, 150 k-points): 71 s on 4 vCPUs (Intel Xeon).", "Together these used 7.5 vCPU-minutes."]}}